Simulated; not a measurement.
{"formula": "TaPt2Zn2", "space_group": "Cmmm", "property": "Bader charges", "method": {"name": "r²SCAN, with Bader's analysis of the density", "program": "our DFT code", "known_error": "In our tests on over 100 crystals, our DFT code's and VASP's mean charges of an element differed by 0.01 e in the median, and by about 0.3 e at most, in perchlorates, where our DFT code's match a calculation with all the electrons."}, "notes": ["A Bader charge is not an oxidation state: in a salt it's usually smaller, and in an alloy it also counts how the atoms share the space.", "Our own script averages the atoms' charges, and gives any maximum of the density on a bond between two like atoms of a non-metal or metalloid to those atoms.", "Electrons between the atoms, as in an electride, count as an atom's unless the density has a maximum there.", "The values leave out spin–orbit coupling."], "values": {"mean_charges_e": {"Ta": 1.37, "Pt": -1.02, "Zn": 0.34}, "mean_basin_volumes_Å3": {"Ta": 13.1, "Pt": 19.2, "Zn": 11.6}}, "structure": {"cell": {"a": 4.023, "b": 13.49, "c": 2.754}, "sites": [["Ta", "2a", 0, 0, 0], ["Pt", "4j", 0, 0.3918, 0.5], ["Zn", "4i", 0, 0.2004, 0]], "relaxed_in": "r²SCAN", "starting_structure": "a calculated one from the Alexandria database"}, "ground_state": {"method": "r²SCAN", "program": "our DFT code", "energy_above_hull_meV_per_atom": 96, "magnetic_order": "none"}, "run_times": {"this_property": ["Our DFT code, r²SCAN single point with Bader charges (5 atoms, 1,152 k-points): 31 s on 4 vCPUs (Intel Xeon)."]}}